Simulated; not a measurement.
{"formula": "PbYbF5", "space_group": "C2/c", "property": "orbital make-up of the electronic states", "method": {"name": "r²SCAN, with Löwdin's projections of the states", "program": "our DFT code", "known_error": "In our tests on 61 crystals, our DFT code and VASP agreed within 0.05 eV on a centre and 1 point on a share nine times in ten, but another choice of orbitals often changes a share by 10 to 60% of itself, and typically moves a centre by 0.1 eV, or by 0.3 for an early metal's d and 0.7 for a metal's p."}, "notes": ["Our DFT code projects the states on free atoms' orbitals, made orthogonal by Löwdin's method, and our own script averages over energy, so counts and shares are approximate.", "A shell's centre is the mean energy of the middle 80% of its filled states, over all its element's atoms, and its marks are the means around their 10% and 90% points. Its count includes its share of the bonds, so a formally empty shell has one too.", "What a shell has below the lowest energy that is counted, as in the 2s bands of N, O and F, is left out, so its count can be short.", "Energies are from the valence-band top, and states are counted down to −12 eV, or −17 for Pb 6s. A shell may have gaps between its marks, so its centre is a mean and needn't be a level. Weight in a distant band can pull a mark far out, and the centre too.", "The shares of the highest filled and the lowest empty state are means over any states that are degenerate with them. Those within 0.3 eV can differ, since a flatter band nearby can outweigh that state.", "The rest of the states lies in shells that aren't named, such as most elements' outer s, or in no orbital, as between the atoms. Most metals' empty p shells aren't projected on, so their neighbours' counts and shares take in part of that weight.", "The d shell of Yb is wide enough to take in part of the neighbours' states, so its weight in the filled states can be too high.", "These states are calculated without spin–orbit coupling, which would split Pb 6p and Yb 4f.", "The remaining notes are on the crystal's structure and ground state.", "r²SCAN binds trivalent Yb too weakly, by about 0.6 eV for each Yb atom beyond its usual error, and divalent YbCl₂ by 0.4, in our tests against measurement. It also puts Yb's filled 4f levels too high, which narrows the gap of a compound of divalent Yb or closes it.", "Beside the open 4f shell of trivalent Ce, Eu or Yb, the gap in r²SCAN usually opens at the 4f levels, and was 4 to 8 times too narrow in our tests on five oxides.", "With spin–orbit coupling a gap in r²SCAN is usually too narrow, so it needn't be nearer the real one than the gap without.", "r²SCAN can choose the wrong magnetic order, or give one to a crystal that really has none."], "caution": "The crystal's structure or ground state is in some doubt; see the notes after the results.", "structure": {"cell": {"a": 4.28, "b": 15.708, "c": 5.717, "beta": 93.13}, "sites": [["Pb", "4e", 0, 0.1755, 0.25], ["Yb", "4e", 0, 0.4256, 0.25], ["F", "4e", 0, 0.8811, 0.25], ["F", "8f", 0.0109, 0.3122, 0.0077], ["F", "8f", 0.2286, 0.4631, 0.598]], "relaxed_in": "r²SCAN", "starting_structure": "a guess, made by putting other elements into another crystal's structure, and relaxing or resizing it with learned potentials"}, "values": {"filled_shells": {"Pb 6s": {"electrons_per_atom": 1.8, "centre_eV": -4.49, "lower_mark_eV": -6.7, "upper_mark_eV": -0.7}, "Pb 6p": {"electrons_per_atom": 0.6, "centre_eV": -3.75, "lower_mark_eV": -4.5, "upper_mark_eV": -2.4}, "Yb 5d": {"electrons_per_atom": 1.0, "centre_eV": -3.98, "lower_mark_eV": -6.1, "upper_mark_eV": -2.5}, "Yb 4f": {"electrons_per_atom": 13.0, "centre_eV": -1.09, "lower_mark_eV": -2.3, "upper_mark_eV": -0.1}, "F 2p": {"electrons_per_atom": 5.6, "centre_eV": -2.95, "lower_mark_eV": -4.3, "upper_mark_eV": -1.6}}, "shares_within_0.3_eV_of_the_valence_band_top_percent": {"Yb 4f": 94, "F 2p": 5}, "shares_within_0.3_eV_of_the_conduction_band_bottom_percent": {"Yb 4f": 95, "F 2p": 4}, "shares_of_the_highest_filled_state_percent": {"Yb 4f": 84, "F 2p": 13, "Pb 6s": 3}, "shares_of_the_lowest_empty_state_percent": {"Yb 4f": 96, "F 2p": 3, "the rest": 1}, "other_spins_edge_below_the_valence_band_top_eV": 0.53, "other_spins_edge_above_the_conduction_band_bottom_eV": 3.88, "top_and_bottom_have_opposite_spins": false}, "ground_state": {"method": "r²SCAN", "program": "our DFT code", "energy_above_hull_meV_per_atom": 0, "magnetic_order": "ferromagnetic", "kind_of_order_is_decided_in_this_method": false}, "notes_on_the_results": {"notes": ["The remaining notes are on the crystal's structure and ground state.", "The magnetic order is undecided, since the lowest states are too close to rank with confidence."]}, "run_times": {"this_property": ["Our DFT code, r²SCAN single point with density of states (14 atoms, 180 k-points, 1,960-point k-mesh for the density of states, spin-polarised): 2.9 min on 16 vCPUs (Intel Xeon)."]}}